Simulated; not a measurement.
{"formula": "LiMgVF6", "space_group": "P4_2nm", "property": "refractive index and optical absorption", "method": {"name": "r²SCAN+U by independent particles, moved to HSE06's gap, without excitons, local fields, phonons or spin–orbit coupling", "program": "dft", "known_error": "We have no test on magnets, and in our tests on 54 other crystals with direct gaps over 1.2 eV, it missed the refractive index measured below the gap by 3% on average."}, "notes": ["The onsets share the error of HSE06's gap. In our tests on 44 magnetic insulators of 3d metals, HSE06 missed the measured gap, mostly an edge of absorption, by 0.7 eV on average, and was usually too wide.", "The remaining notes are on the crystal's structure and ground state.", "In our tests on five chlorides and bromides, the gap in r²SCAN with a U was up to 1.5 eV too narrow. We have tested no fluoride, whose gap may be several eV too narrow.", "r²SCAN+U can choose the wrong magnetic order, or give one to a crystal that really has none."], "caution": "Some of these results are doubtful; see the notes after them.", "structure": {"cell": {"a": 4.618, "c": 9.098}, "sites": [["Li", "2a", 0, 0, 0], ["Mg", "2a", 0, 0, 0.3339], ["V", "2a", 0, 0, 0.6683], ["F", "4c", 0.1938, 0.1938, 0.504], ["F", "4c", 0.1984, 0.1984, 0.829], ["F", "4c", 0.2043, 0.2043, 0.1709]], "relaxed_in": "r²SCAN+U (U = 1 eV on V)", "starting_structure": "a calculated one from the Alexandria database"}, "values": {"refractive_index_at_long_wavelengths": 1.47, "electronic_permittivity": 2.16, "refractive_index_at_589_nm": 1.48, "refractive_index_at_589_nm_by_polarisation": {"across c": 1.47, "along c": 1.49}, "birefringence_at_long_wavelengths": 0.023, "birefringence_at_589_nm": 0.024, "abbe_number": 77, "onset_of_direct_absorption_at_1_per_μm_eV": 6.25, "onset_above_band_gap_eV": 2.56, "onset_of_direct_absorption_at_10_per_μm_eV": 7.28, "direct_absorption_at_589_nm_per_μm": 0, "efficiency_of_an_ideal_solar_cell_0.5_μm_thick_by_direct_absorption_percent": 0.1}, "ground_state": {"method": "r²SCAN+U", "program": "dft", "energy_above_hull_meV_per_atom": 0, "magnetic_order": "ferromagnetic", "kind_of_order_is_decided_in_this_method": false}, "notes_on_the_results": {"notes": ["Every transition is moved up by 1.86 eV, which makes the least direct gap 3.71 eV, as in HSE06. The band gap in HSE06 is 3.68 eV, and without phonons nothing is absorbed between the two.", "The transition across r²SCAN+U's least direct gap, at Γ, is forbidden or nearly so: its Kane energy 2|p|²/m is under 0.01 eV. No transition at that point up to 3.0 eV higher has a mean Kane energy of 1 eV.", "Direct absorption that is under 1 per μm, but can still matter in a thick piece, begins at the least direct gap of 3.71 eV.", "Some polarisation reaches 1 per μm at 3.79 eV, but from 3.85 to 6.23 eV none does, and only at 6.26 eV do they all. By axis, it is first reached at 6.24 eV across c and 3.79 eV along c. In between, the strongest absorption falls back to 0.00 per μm, at 4.28 eV.", "Up to 11 eV, the mean ε₂, smoothed by 0.1 eV, has peaks of 0.90 at 7.5 eV and 0.71 at 8.7 eV.", "The shift exceeds the gap that it corrects, so the strength of the absorption near the edge is uncertain. Where that absorption is strong, the index is uncertain too, even at long wavelengths. In a magnet one shift for all transitions is crude, and those within an ion's own shell, which colour many such crystals, are missing.", "A weaker band lies below the main absorption, and the onset at 1 per μm may be either's.", "The remaining notes are on the crystal's structure and ground state.", "The magnetic order is undecided, since the lowest states are too close to rank with confidence."]}, "run_times": {"this_property": ["HSE06 single point with band energies (18 atoms, 75 k-points, bands at 6 k-points, spin-polarised): 51 s on 16 vCPUs (AMD EPYC).", "r²SCAN+U single point with independent-particle optics (18 atoms, 192 k-points, 48-point k-mesh for the optics, 127 bands, k·p interpolation between the k-points, spin-polarised): 92 s on 4 vCPUs (AMD EPYC).", "r²SCAN+U single point with independent-particle optics (18 atoms, 192 k-points, 1 k-point for the optics, 35 empty bands, spin-polarised): 74 s on 4 vCPUs (AMD EPYC).", "Together these used 25 vCPU-minutes."]}}